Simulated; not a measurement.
{"material": "amorphous Ge₃₄Ga₂₄Se₄₂", "nominal_atomic_percent": {"Ga": 24.0, "Ge": 34.0, "Se": 42.0}, "how_its_cells_were_made": "A learned potential (a NEP) cooled 6 melts of about 100 atoms (starting temperature 1200 K) at 0.7 K/ps, under 0.3 GPa, and another, PET-MAD, annealed them. VASP, in r²SCAN+rVV10 without spin, then relaxed each glass's atoms and volume at 0 K. The melts were cooled under a load, which was chosen to bring six trial glasses near their measured densities. So fast a quench leaves more disorder than a real glass has, and the composition may really crystallise or unmix.", "cell": "Number 6 of 6. One cell's values scatter about the glass's.", "atoms_in_the_cell": {"Ga": 24, "Ge": 34, "Se": 42}, "structure": {"method": "A learned potential's quench, last relaxed in r²SCAN+rVV10 by our DFT code.", "cubic_cell_side_angstrom": 13.564, "positions_angstrom": {"Ga": [[12.0, 0.37, 5.69], [4.66, 11.54, 4.42], [9.77, 11.77, 10.09], [0.94, 6.97, 1.89], [7.55, 10.11, 3.13], [0.13, 11.33, 4.76], [3.4, 4.05, 2.43], [10.67, 4.39, 9.93], [12.83, 12.11, 12.82], [0.37, 7.69, 7.65], [4.0, 8.3, 7.12], [10.16, 3.7, 5.76], [8.21, 0.54, 4.65], [12.57, 0.96, 10.86], [7.46, 4.78, 8.35], [12.37, 3.9, 0.05], [2.31, 13.22, 6.3], [10.07, 7.8, 7.3], [7.33, 9.79, 12.61], [6.26, 2.18, 11.94], [2.85, 0.37, 11.86], [10.73, 11.55, 2.58], [13.53, 3.34, 3.49], [9.43, 0.8, 12.94]], "Ge": [[8.41, 6.8, 1.98], [6.39, 13.53, 10.77], [7.57, 8.61, 5.1], [9.79, 6.51, 10.78], [0.5, 4.27, 11.91], [0.96, 5.69, 8.85], [3.72, 2.3, 8.11], [2.9, 4.31, 12.27], [2.52, 9.9, 13.48], [2.04, 8.23, 11.76], [3.92, 8.93, 1.69], [11.41, 9.13, 2.79], [3.78, 11.62, 12.12], [4.29, 7.45, 11.1], [6.24, 7.65, 12.52], [3.01, 5.73, 4.26], [8.72, 11.78, 7.82], [0.29, 6.61, 11.13], [6.67, 4.28, 10.67], [11.73, 8.14, 11.13], [4.04, 12.07, 7.76], [5.02, 6.93, 0.93], [4.39, 5.12, 10.51], [12.61, 8.24, 0.68], [9.62, 7.75, 3.89], [7.87, 5.84, 12.18], [8.97, 4.8, 0.67], [13.04, 3.95, 9.65], [6.29, 12.96, 8.36], [3.21, 4.75, 8.45], [2.89, 5.7, 0.73], [4.6, 1.1, 2.67], [4.2, 5.93, 6.55], [3.57, 10.75, 9.8]], "Se": [[11.7, 2.92, 2.07], [6.22, 6.67, 2.99], [2.36, 12.23, 4.05], [8.5, 12.43, 2.89], [9.42, 3.33, 8.07], [9.66, 0.14, 6.59], [11.1, 5.99, 13.56], [0.54, 0.66, 12.76], [2.76, 0.53, 9.46], [11.94, 8.74, 8.52], [6.12, 1.8, 7.99], [6.14, 11.96, 12.73], [9.37, 9.99, 6.23], [5.32, 10.83, 2.23], [10.94, 2.5, 11.95], [13.16, 1.76, 8.77], [5.31, 10.26, 6.32], [7.54, 1.7, 0.41], [12.9, 9.14, 4.69], [1.9, 2.17, 2.67], [1.87, 9.26, 6.79], [0.51, 5.65, 4.12], [3.97, 2.19, 13.01], [8.65, 2.83, 4.14], [13.56, 12.49, 6.93], [8.8, 0.34, 10.61], [1.37, 9.96, 10.2], [6.33, 4.89, 6.21], [2.55, 8.18, 3.51], [2.66, 1.98, 6.04], [12.48, 2.76, 5.72], [10.61, 12.32, 0.18], [8.67, 9.24, 1.08], [12.18, 12.11, 10.44], [5.72, 0.15, 4.87], [5.08, 8.9, 9.33], [10.75, 6.19, 5.52], [12.48, 13.05, 3.46], [5.58, 3.24, 2.85], [0.46, 10.73, 0.86], [8.83, 9.75, 10.79], [8.33, 7.07, 8.77]]}}, "density": {"method": "The volume that VASP's r²SCAN+rVV10 gave after the learned potential's quench.", "known_error": "It was about 4% under the measured density in 32 chalcogenide glasses and films.", "g_per_cm3": 4.96}, "thermal_conductivity": {"method": "Calculated by the harmonic theory of Allen and Feldman, in r²SCAN+rVV10 without spin, by our plane-wave PAW DFT code. That relaxed the cell's atoms again at its volume, to 0.003 eV/Å, and found its force constants by perturbation theory, at 420 eV and Γ. They were interpolated to 4×4×4 wavevectors, with the long-ranged forces of the Born charges. A mode's diffusivity sums its couplings to the others by the heat flux, and we gave that sum's delta function a Gaussian's standard deviation of 0.49 meV, which is four spacings of the lower half of the modes. The modes have Bose–Einstein statistics, and the structure is frozen at every temperature. Anharmonicity, the long free paths of sound waves, any electrons' heat and a film's interfaces are left out.", "known_error": "It usually reads low, and it failed its check on changes. For about 35 chalcogenide glasses and films at room temperature, it gave a median of about 0.75 of the measured value, and 0.6 to 1.15 for eight in ten. Most bulk selenides read about 0.7, as did Ge₂Sb₂Te₅, the best-measured film, while one laboratory's films and two Te-rich glasses mostly read high. It followed the changes among bulk Ge–Ga–Se glasses, but among like tellurides it did worse than assuming none. Other temperatures are unchecked, and many such glasses soften or crystallise below 600 K.", "at_300_k_w_per_m_k": 0.268, "along_x_y_and_z_at_300_k_w_per_m_k": [0.294, 0.268, 0.242], "by_temperature_w_per_m_k": {"100 K": 0.227, "150 K": 0.25, "200 K": 0.26, "250 K": 0.265, "300 K": 0.268, "400 K": 0.271, "500 K": 0.272, "600 K": 0.273}}, "dielectric_response": {"method": "Perturbation theory in r²SCAN+rVV10 by our DFT code, on one shifted k-point, with the ions' part from the harmonic modes at Γ. One soft mode can dominate that part in a cell.", "known_error": "These weren't checked against measurements, and defect levels in a quenched cell's gap can inflate them. In 99 chalcogenide cells the electronic constant was a median 6% above that of a method in VASP, and the static one 9%. In this cell, the program warned that the k-points may be too few for this response.", "electronic_dielectric_constant": 11.8, "static_dielectric_constant": 17.1, "mean_born_charges_e": {"Ga": 2.54, "Ge": 0.76, "Se": -2.06}}, "run_times": ["r²SCAN+rVV10 relaxation, perturbation theory with a field and Allen–Feldman sums in our DFT code (100 atoms): 2,963 s on 16 vCPUs (AMD EPYC)."]}